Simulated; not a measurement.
{"formula": "Ca4RhIr", "space_group": "C2/c", "property": "relaxed structure and formation energy", "method": {"name": "r²SCAN", "program": "our DFT code", "known_error": "On alloys and other crystals with few anions or none in our tests, it missed measured formation enthalpies by 0.05 eV per atom and volumes by 1.5% on average. Its competing phases and elements may have used any of our builds. Put on one zero, their energies agreed within 0.13 meV per atom in nine of ten, but about one magnetic run in fifty ended in another state."}, "notes": ["A learned potential took the relaxation's first steps, and DFT finished it. No distortion of lower symmetry was looked for, except any that an order of spins or orbitals brings, so the crystal may be unstable against one.", "The values with spin–orbit coupling rest on a further run, with no atom moved. All the others leave it out. In our tests on six compounds, our DFT code and VASP differed by 0.01 eV per atom on average in the coupling's effect on the formation energy.", "The hull is built from a list of measured and predicted phases of these elements, in the same method. Most of those were relaxed by a learned potential and then loosely by DFT, which in a few left the potential's cell as it was.", "In our tests the cohesive energies of 22 transition metals missed by 0.4 eV per atom on average, and a compound carries its elements' errors in proportion.", "The states at the Fermi level are averaged over about 0.1 eV.", "A label such as Ca1 counts that element's sites, in the structure's order.", "The formation energy is relative to fcc Ca, fcc Rh and fcc Ir.", "Our list of phases has no other structure of this formula, so none was compared."], "structure": {"cell": {"a": 9.063, "b": 13.144, "c": 6.295, "beta": 123.58}, "sites": [["Ca", "8f", 0.1304, 0.1795, 0.0934], ["Ca", "8f", 0.194, 0.4436, 0.2598], ["Rh", "4e", 0, 0.0047, 0.25], ["Ir", "4e", 0, 0.6374, 0.25]], "relaxed_in": "r²SCAN", "before_relaxation": {"source": "a calculated one from the Alexandria database", "space_group": "C2/c", "cell": {"a": 9.101, "b": 13.21, "c": 6.316, "beta": 123.27}, "sites": [["Ca", "8f", 0.1297, 0.1795, 0.0924], ["Ca", "8f", 0.1937, 0.4432, 0.2612], ["Rh", "4e", 0, 0.0047, 0.25], ["Ir", "4e", 0, 0.6372, 0.25]]}}, "values": {"formation_energy_eV_per_atom": -0.344, "energy_above_hull_meV_per_atom": 20, "cohesive_energy_eV_per_atom": 3.83, "band_gap_eV": 0.0, "states_at_fermi_level_per_eV_per_atom": 0.39, "unenhanced_sommerfeld_coefficient_mJ_per_K2_per_mol_of_atoms": 0.91, "density_g_per_cm3": 4.84, "volume_Å3_per_atom": 26.03, "magnetic_order": "none", "formation_energy_with_spin_orbit_eV_per_atom": -0.322, "band_gap_with_spin_orbit_eV": 0.0, "states_at_fermi_level_with_spin_orbit_per_eV_per_atom": 0.4, "dimensions_of_bonding": 3, "is_polar": false, "nearest_neighbours_Å": {"Ca–Rh": 2.86, "Ca–Ir": 2.88}, "neighbours": {"Ca1": "2 Ir at 2.97 and 3.01 Å, 2 Rh at 2.99 and 3.02 Å and 8 Ca at 3.37 to 3.83 Å", "Ca2": "2 Rh at 2.86 and 2.92 Å, 2 Ir at 2.88 and 3.08 Å and 9 Ca at 3.37 to 3.82 Å", "Rh": "8 Ca at 2.86 to 3.02 Å and 2 Rh at 3.15 Å", "Ir": "8 Ca at 2.88 to 3.08 Å"}, "lowest_mixture_of_other_formulas": [{"formula": "Ca5Rh2", "space_group": "C2/c", "share_of_atoms": 0.583, "formation_energy_eV_per_atom": -0.333, "structure_is_from": "Alexandria"}, {"formula": "Ca5Ir2", "space_group": "C2/c", "share_of_atoms": 0.292, "formation_energy_eV_per_atom": -0.347, "structure_is_from": "Alexandria"}, {"formula": "CaIr2", "space_group": "P6_3/mmc", "share_of_atoms": 0.125, "formation_energy_eV_per_atom": -0.545, "structure_is_by_analogy": true}], "energy_above_that_mixture_meV_per_atom": 20}, "notes_on_the_results": {"notes": ["No lower state came from starting with parallel spins."]}, "run_times": {"relaxation_and_ground_state": ["The learned potential PET-MAD, first guess at the structure, which DFT may not use (12 atoms): 10 s on 4 vCPUs (AMD EPYC).", "Our DFT code, r²SCAN single point, 2 runs (12 atoms): 18 s (120 k-points, light settings) and 29 s (36 k-points, spin-polarised) on 4 vCPUs (AMD EPYC).", "Our DFT code, r²SCAN single point, 3 runs (12 atoms): from 11 s (120 k-points, spin-polarised, light settings) to 19 s (320 k-points) on 16 vCPUs (AMD EPYC), summing to 45 s.", "Our DFT code, r²SCAN relaxation (12 atoms, 120 k-points, 4 steps): 13 s on 16 vCPUs (AMD EPYC).", "Our DFT code, r²SCAN single point with band energies (12 atoms, 175 k-points, bands at 215 k-points): 28 s on 16 vCPUs (AMD EPYC).", "Our DFT code, r²SCAN single point with density of states (12 atoms, 60 k-points, 480-point k-mesh for the density of states): 17 s on 16 vCPUs (AMD EPYC).", "Our DFT code, r²SCAN+SOC single point with density of states (12 atoms, 60 k-points, 480-point k-mesh for the density of states): 43 s on 16 vCPUs (AMD EPYC).", "Together these used 43 vCPU-minutes."]}}